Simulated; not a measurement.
{"formula": "BiRhSe", "space_group": "P2_13", "property": "lattice thermal conductivity", "of": {"temperature_K": 600}, "method": {"name": "the phonons' Boltzmann equation with three-phonon, four-phonon and isotope scattering, and wave-like tunnelling between branches, on forces from r²SCAN", "program": "The DFT code, phono3py 4.13 and FourPhonon 1.3, with our own scripts for the force constants", "known_error": "In our test of r²SCAN near 300 K on 44 crystals that are bonded in three dimensions, it lay typically 13% above single crystals' measured values and 50% above polycrystals', and one in ten was off by a factor of 2."}, "notes": ["The crystal is taken as perfectly ordered, and any mixing of its elements on one kind of site, as in a solid solution, would usually lower the conductivity, and greatly if their masses differ widely.", "The conductivity is a mean over directions, for the perfect lattice as it is at 0 K, whether or not that survives to this temperature.", "The force constants were fitted to the forces in 90 randomly displaced supercells, with Born charges found by perturbation theory with r²SCAN.", "The strongest bonds set the cubic forces' share, which says little of a loosely held atom.", "The carriers' medians are weighted by the heat that each mode carries, and that of the free path needn't be the product of the other two. These medians follow whichever modes still carry the heat, so more scattering can raise them.", "Branches are counted from the lowest at each wavevector.", "The phonons' mesh has 729 wavevectors, and a listed mode's share of the heat is that of all its equivalent wavevectors together. The modes nearest Γ also stand for the longer waves that the mesh misses, so their shares, and those of the lowest frequencies, depend on the mesh.", "Tunnelling between branches is in the conductivity, and is left out of the shares of the heat and of the medians.", "The grains' walls are taken to scatter every phonon.", "Wavevectors q are in the reciprocal axes of the conventional cell.", "The vibrations are calculated without spin–orbit coupling, which can shift them with such heavy atoms.", "The remaining notes are on the crystal's structure and ground state.", "Without spin–orbit coupling, the gap in r²SCAN of a compound of Pb, Bi or Po can be far wider than the real one, as it is in PbTe and Bi₂Te₃.", "With spin–orbit coupling a gap in r²SCAN is usually too narrow, so it needn't be nearer the real one than the gap without."], "structure": {"cell": {"a": 6.34}, "sites": [["Bi", "4a", 0.371, 0.371, 0.371], ["Rh", "4a", 0.0125, 0.0125, 0.0125], ["Se", "4a", 0.622, 0.622, 0.622]], "relaxed_in": "r²SCAN", "starting_structure": "a calculated one from the Materials Project"}, "values": {"conductivity_W_per_m_K": 5.0, "isotopically_pure_conductivity_W_per_m_K": 5.1, "conductivity_in_100_nm_grains_W_per_m_K": 3.2, "frequency_below_which_heat_is_carried_in_100_nm_grains_cm-1": {"50%": 57, "90%": 140}, "percent_of_heat_by_the_lowest_three_branches_in_100_nm_grains": 70, "lattice_thermal_diffusivity_mm2_per_s": 2.6, "isochoric_heat_capacity_MJ_per_m3_K": 1.93, "heat_carriers": {"median_free_path_nm": 48, "median_speed_km_per_s": 2.2, "median_lifetime_ps": 20, "percent_of_heat_capacity_that_carries_half_the_heat": 1.5}, "frequency_below_which_heat_is_carried_cm-1": {"50%": 49, "90%": 93}, "percent_of_heat_by_frequency_cm-1": {"0 to 20": 7, "20 to 40": 28, "40 to 60": 31, "60 to 80": 19, "80 to 100": 6, "100 to 120": 1, "120 to 140": 0, "140 to 160": 3, "over 160": 4}, "percent_of_heat_by_branch": {"1": 28, "2": 28, "3": 23, "4": 5, "5": 3, "6": 1, "7 to 36": 11}, "modes_that_carry_the_most_heat": [{"branch": 3, "at": "q = (1/9, 0, 0)", "equivalent_wavevectors": 6, "frequency_cm-1": 27, "speed_km_per_s": 4.5, "lifetime_ps": 57, "percent_of_heat": 5.6}, {"branch": 3, "at": "q = (1/9, 1/9, 0)", "equivalent_wavevectors": 12, "frequency_cm-1": 35, "speed_km_per_s": 4.1, "lifetime_ps": 36, "percent_of_heat": 5.1}, {"branch": 2, "at": "q = (1/9, 1/9, 0)", "equivalent_wavevectors": 12, "frequency_cm-1": 22, "speed_km_per_s": 2.6, "lifetime_ps": 59, "percent_of_heat": 3.5}, {"branch": 1, "at": "q = (1/9, 1/9, 0)", "equivalent_wavevectors": 12, "frequency_cm-1": 19, "speed_km_per_s": 2.3, "lifetime_ps": 53, "percent_of_heat": 2.4}, {"branch": 2, "at": "q = (1/9, 0, 0)", "equivalent_wavevectors": 6, "frequency_cm-1": 13, "speed_km_per_s": 2.2, "lifetime_ps": 90, "percent_of_heat": 2.3}, {"branch": 1, "at": "q = (1/9, 0, 0)", "equivalent_wavevectors": 6, "frequency_cm-1": 13, "speed_km_per_s": 2.3, "lifetime_ps": 86, "percent_of_heat": 2.2}, {"branch": 3, "at": "q = (1/9, 1/9, 1/9)", "equivalent_wavevectors": 8, "frequency_cm-1": 42, "speed_km_per_s": 4.0, "lifetime_ps": 26, "percent_of_heat": 2.1}, {"branch": 3, "at": "q = (2/9, 1/9, 1/9)", "equivalent_wavevectors": 24, "frequency_cm-1": 59, "speed_km_per_s": 3.4, "lifetime_ps": 13, "percent_of_heat": 2.0}], "heat_capacity_weighted_anharmonic_linewidth_percent_of_frequency": 0.87, "cubic_forces_at_classical_thermal_displacements_percent_of_harmonic": 21, "four_phonon_percent_of_heat_carrying_phonons_scattering": 6, "tunnelling_percent_of_conductivity": 2}, "ground_state": {"method": "r²SCAN", "program": "dft", "energy_above_hull_meV_per_atom": 0, "magnetic_order": "none"}, "notes_on_the_results": {"notes": ["The conductivity would be 8% higher without four-phonon scattering, and 1% lower in the relaxation-time approximation.", "Our own correction for the longest sound waves, which phono3py's mesh samples poorly, gives 10% of the conductivity.", "Tunnelling isn't calculated again for the mean values without four-phonon scattering, with one isotope of each element and in grains, but is held at 0.11 W/(m K).", "By the fitted force constants, the lowest optical mode at Γ is 78 cm⁻¹, with 83% of its kinetic energy on Bi and 11% on Se; and the lowest mode of the waves that double the cell, at X, is 55 cm⁻¹, moving the atoms mostly across the wavevector, with 63% of its kinetic energy on Bi, 21% on Rh and 16% on Se.", "A separate calculation of its harmonic spectrum, by frozen waves, found no imaginary mode at its own wavevectors."]}, "run_times": {"this_property": ["Drawing of randomly displaced supercells: 1 s on 4 vCPUs (Intel Xeon).", "r²SCAN single point, 82 runs: from 14 s (60 atoms, 4 k-points) to 76 s (60 atoms, 6 k-points) on 16 vCPUs, summing to 33 min.", "r²SCAN single point, 12 runs (36 atoms): from 28 s (2×2×2 k-mesh) to 39 s (9 k-points) on 4 vCPUs (AMD EPYC), summing to 6.5 min.", "r²SCAN DFPT permittivity and Born charges with their ground state (12 atoms, 250 k-points, further k-points of its own for the field's response): 39 s on 16 vCPUs (AMD EPYC).", "phono3py and FourPhonon, phonon Boltzmann transport with three-phonon scattering and randomly sampled four-phonon processes, after a fit of force constants to given forces (12 atoms, 729 three-phonon q-points): 1.7 min on 16 vCPUs (AMD EPYC).", "Together these used 10 vCPU-hours."]}}